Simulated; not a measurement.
{"material": "amorphous SiO₂/largely crystalline HfO₂ with an oxide layer of 75% Sn and 25% Mg", "family": "dipole layers between amorphous silica and largely crystalline hafnia", "design": {"dopant": "Sn", "codopant": "Mg", "share": 25}, "added_cations_1e14_per_cm2": {"Mg": 1.81, "Sn": 5.44}, "method": "Learned potentials made this structure. NEP89 quenched the two films, and PET-MAD relaxed them, and then, with every mass set to 25 u, melted the middle of the stack at 5000 K, held it at 3200 K for 4.5 ps, cooled it to 1400 K in 9 ps and then to 100 K, and relaxed it. r²SCAN at 500 eV (PAW, Γ point, dipole correction) then relaxed it for up to 12 steps, towards 0.12 eV/Å. Atoms tagged 0 stayed where the potentials put them, and those tagged 2 moved as one body. The undoped stacks' and crystalline oxides' values were calculated beforehand in the DFT code, with the same PAW files. A threshold shift is the vacuum step of a blank, which is the same stack with a layer of HfO₂, less this stack's.", "check_against_measurements": "This method missed its check: for six elements, differences between mean shifts were 0.32 V off, where 0.25 was allowed and predicting no change gives 0.44. That supports a large change's direction, and not its size. The other quantities are unchecked. No measured shift was compared for Sn.", "limits": "There is no silicon channel, gate metal or fixed charge, and the layer was put at the interface by hand. The potentials have no explicit long-range electrostatics. PET-MAD's energies favour large dipoles more than r²SCAN's do, so it probably exaggerates differences between layers. The slab's free faces can set its gap. The melt's height is fixed by an assumed volume for each oxide, which the added thickness mostly repeats.", "note": "This is one small glass. Its step scatters from glass to glass by 0.6 to 1.2 V, depending on the layer, so only the mean of many is a prediction. A state's shares are as the DFT code divides it among the atoms, and another division would give other shares.", "zero_of_the_shifts": "The blank only adds HfO₂ to HfO₂, which should shift nothing, yet its vacuum step lies 0.26 ± 0.05 V from that of the stack with no layer, for an unknown cause. So the zero of these shifts is unsure by about that much, and those from the blank were mostly more negative than the measured ones. This layer's mean shift is negative from the blank and positive from the stack with no layer, so the calculation doesn't show which way it moves a threshold.", "threshold_shift_of_all_cells_V": {"mean": -0.098, "standard_error": 0.077, "cells": 116, "mean_from_the_stack_with_no_layer": 0.179}, "r2SCAN": {"vacuum_step_hafnia_less_silica_eV": -1.814, "slab_gap_eV": 2.668, "highest_filled_state_shares": {"Si": 0.03, "O": 0.94, "Hf": 0.0, "Sn": 0.01, "Mg": 0.01}, "lowest_empty_state_shares": {"Si": 0.03, "O": 0.56, "Hf": 0.04, "Sn": 0.37, "Mg": 0.01}, "threshold_shift_V": 0.214, "largest_force_left_eV_per_angstrom": 0.078, "dopants": {"Mg": {"effective_coordination_number": 3.8, "oxygen_bond_angstrom": 1.962, "share_of_its_oxygens_on_Si": 0.25, "share_of_its_oxygens_on_Hf": 0.62}, "Sn": {"effective_coordination_number": 4.95, "oxygen_bond_angstrom": 2.034, "share_of_its_oxygens_on_Si": 0.23, "share_of_its_oxygens_on_Hf": 0.68}}, "Si_O_Si_bridges": 46, "oxygens_on_one_Si": 5, "O_O_bonds": 0}, "structure_from_the_learned_potentials": {"cell_angstrom": [10.5, 10.5, 29.0], "elements": "Si Si Si Si O Si O O O O O O O O Si O Si O O O O Si Si O Si O Si Si O Si O Si O O Si O O Si Si O Si O O O Si O Si O O O O O O O O Si O O O Si O O O O O O Si O O O Si O O O O Hf Hf Hf O O Hf O Hf O Hf O O Hf O O Hf Hf O O Hf Hf O O Hf Hf O O O O Hf O O Hf O Hf O O Hf O O O O O O O Hf O O O O Hf Hf O O O O O Hf Hf O O O O O O O O Hf Hf O Sn Sn Mg O Sn Sn O Mg Sn O O O O O O O O O O O Sn", "tags": "1011010101001010100110011001000000101001000111001101111100101101010111101222222221111221111221211111112211122121212122121112112122111222121222221111111111111111111111", "positions_angstrom": [[3.035, 2.909, 11.843], [0.029, 0.477, 6.273], [5.426, 1.082, 10.977], [1.307, 1.327, 9.94], [0.359, 4.674, 5.633], [8.364, 2.932, 11.457], [9.82, 3.483, 7.655], [8.956, 1.406, 11.63], [0.684, 6.24, 7.843], [3.314, 9.007, 13.039], [0.181, 1.954, 5.621], [3.672, 9.9, 7.925], [10.012, 7.599, 10.1], [10.15, 7.222, 5.644], [4.869, 3.692, 9.533], [7.643, 7.976, 5.722], [10.282, 6.218, 9.22], [6.54, 6.491, 7.52], [8.519, 3.264, 5.353], [4.614, 10.422, 10.235], [0.9, 8.288, 12.178], [5.299, 6.483, 8.532], [2.772, 0.63, 7.323], [1.671, 8.919, 15.605], [8.257, 0.015, 11.243], [7.267, 3.893, 7.575], [9.726, 9.904, 8.793], [3.18, 5.504, 13.515], [4.418, 3.445, 8.024], [9.18, 8.419, 6.149], [9.658, 9.838, 5.473], [4.358, 3.107, 6.454], [4.987, 6.878, 5.442], [2.139, 1.494, 8.551], [0.434, 3.913, 11.139], [1.559, 10.446, 6.481], [2.494, 1.569, 14.523], [0.732, 6.16, 6.213], [6.57, 6.749, 5.932], [5.122, 7.971, 9.191], [3.713, 6.039, 6.104], [9.44, 8.628, 7.768], [3.912, 6.239, 7.708], [5.673, 2.322, 9.974], [4.045, 9.182, 9.387], [2.789, 6.51, 12.266], [8.556, 4.02, 8.53], [9.779, 0.637, 7.717], [6.677, 0.272, 11.609], [9.15, 6.774, 12.524], [2.232, 6.563, 5.711], [0.405, 2.662, 10.092], [5.489, 5.221, 9.58], [9.285, 2.839, 18.646], [8.254, 3.198, 9.85], [9.877, 7.966, 11.714], [7.074, 5.351, 5.282], [8.817, 5.601, 8.853], [9.557, 3.915, 11.988], [9.993, 3.36, 6.044], [0.582, 5.269, 10.27], [2.302, 1.47, 11.234], [3.708, 4.437, 5.756], [0.499, 10.367, 9.787], [3.584, 1.677, 6.365], [1.646, 3.743, 12.196], [7.146, 3.866, 5.95], [3.61, 3.674, 10.533], [2.89, 8.524, 10.377], [8.379, 10.104, 9.675], [2.484, 8.094, 11.902], [5.812, 2.971, 5.72], [0.772, 5.635, 20.113], [0.777, 6.616, 23.666], [7.78, 6.615, 23.658], [4.28, 10.497, 22.188], [6.029, 2.661, 23.288], [7.779, 10.499, 22.189], [6.029, 4.132, 21.896], [9.532, 6.66, 21.703], [9.528, 2.661, 23.295], [2.649, 10.206, 18.015], [4.476, 9.236, 17.781], [6.308, 3.048, 18.524], [0.968, 9.099, 17.479], [6.031, 6.659, 21.703], [9.53, 4.132, 21.904], [4.025, 3.863, 18.278], [6.283, 8.406, 18.016], [4.377, 6.462, 14.216], [7.775, 9.645, 18.271], [7.78, 5.246, 22.185], [7.775, 3.809, 23.716], [9.518, 8.827, 17.864], [0.78, 5.248, 22.191], [6.209, 2.147, 16.585], [0.454, 0.71, 16.793], [9.582, 5.727, 18.016], [0.878, 5.461, 16.366], [2.577, 1.103, 19.612], [6.793, 5.061, 14.382], [4.142, 2.561, 19.865], [2.526, 1.412, 21.706], [2.528, 9.385, 21.904], [8.047, 4.487, 18.309], [0.755, 0.436, 20.05], [5.752, 1.864, 14.653], [0.777, 10.499, 22.191], [6.031, 1.409, 21.705], [6.108, 6.9, 19.51], [2.526, 6.663, 21.707], [5.034, 4.27, 16.435], [4.279, 5.247, 22.187], [4.13, 7.876, 19.248], [4.281, 6.614, 23.661], [7.11, 7.488, 15.346], [9.528, 9.383, 21.899], [4.28, 3.806, 23.714], [4.355, 0.035, 20.034], [6.03, 9.381, 21.899], [5.818, 1.46, 19.684], [7.771, 0.412, 19.894], [7.677, 5.37, 20.072], [0.779, 1.366, 23.666], [9.862, 5.94, 15.293], [9.776, 7.074, 19.563], [2.529, 2.661, 23.291], [4.098, 2.074, 16.949], [7.778, 9.057, 23.716], [0.776, 9.059, 23.716], [0.986, 8.162, 19.509], [2.522, 5.062, 17.874], [2.419, 6.564, 19.338], [2.528, 7.911, 23.292], [4.28, 9.056, 23.715], [0.78, 3.809, 23.718], [7.909, 8.006, 19.768], [7.78, 1.366, 23.665], [4.329, 5.384, 19.843], [4.278, 1.364, 23.66], [2.529, 4.133, 21.902], [9.529, 1.412, 21.709], [6.03, 7.909, 23.288], [9.528, 7.91, 23.289], [6.998, 3.156, 12.172], [2.101, 1.898, 16.444], [5.738, 6.093, 15.893], [5.841, 3.576, 13.546], [7.915, 3.396, 16.413], [3.33, 8.155, 14.917], [4.2, 0.731, 14.123], [1.454, 7.12, 17.401], [9.607, 1.416, 19.844], [9.506, 2.149, 16.769], [6.537, 5.845, 17.829], [8.013, 0.792, 16.857], [2.099, 2.561, 18.36], [4.471, 1.687, 12.271], [4.446, 9.804, 15.469], [4.281, 7.508, 16.584], [8.95, 9.275, 12.013], [2.106, 5.53, 14.739], [3.855, 4.034, 13.099], [0.588, 3.336, 16.17], [5.84, 0.398, 17.894], [8.301, 6.356, 14.239]]}, "structure_after_r2SCAN": {"cell_angstrom": [10.5, 10.5, 29.0], "elements": "Si Si Si Si O Si O O O O O O O O Si O Si O O O O Si Si O Si O Si Si O Si O Si O O Si O O Si Si O Si O O O Si O Si O O O O O O O O Si O O O Si O O O O O O Si O O O Si O O O O Hf Hf Hf O O Hf O Hf O Hf O O Hf O O Hf Hf O O Hf Hf O O Hf Hf O O O O Hf O O Hf O Hf O O Hf O O O O O O O Hf O O O O Hf Hf O O O O O Hf Hf O O O O O O O O Hf Hf O Sn Sn Mg O Sn Sn O Mg Sn O O O O O O O O O O O Sn", "tags": "1011010101001010100110011001000000101001000111001101111100101101010111101222222221111221111221211111112211122121212122121112112122111222121222221111111111111111111111", "positions_angstrom": [[3.09, 2.791, 11.808], [0.029, 0.477, 6.273], [5.547, 1.09, 10.908], [1.317, 1.293, 9.937], [0.359, 4.674, 5.633], [8.403, 2.871, 11.447], [9.82, 3.483, 7.655], [9.025, 1.354, 11.629], [0.684, 6.24, 7.843], [3.521, 8.898, 12.93], [0.181, 1.954, 5.621], [3.672, 9.9, 7.925], [10.123, 7.621, 10.035], [10.15, 7.222, 5.644], [4.905, 3.672, 9.515], [7.643, 7.976, 5.722], [10.298, 6.195, 9.215], [6.54, 6.491, 7.52], [8.519, 3.264, 5.353], [4.747, 10.418, 10.16], [1.049, 8.254, 12.134], [5.299, 6.483, 8.532], [2.772, 0.63, 7.323], [1.86, 8.645, 15.383], [8.318, -0.037, 11.255], [7.267, 3.893, 7.575], [9.726, 9.904, 8.793], [3.432, 5.444, 13.259], [4.418, 3.445, 8.024], [9.18, 8.419, 6.149], [9.658, 9.838, 5.473], [4.358, 3.107, 6.454], [4.987, 6.878, 5.442], [2.139, 1.494, 8.551], [0.467, 3.876, 11.155], [1.559, 10.446, 6.481], [2.781, 1.266, 14.277], [0.732, 6.16, 6.213], [6.57, 6.749, 5.932], [5.175, 7.972, 9.179], [3.713, 6.039, 6.104], [9.44, 8.628, 7.768], [3.912, 6.239, 7.708], [5.768, 2.317, 9.884], [4.122, 9.2, 9.34], [2.97, 6.464, 12.045], [8.556, 4.02, 8.53], [9.779, 0.637, 7.717], [6.736, 0.208, 11.603], [9.323, 6.708, 12.355], [2.232, 6.563, 5.711], [0.428, 2.632, 10.108], [5.487, 5.218, 9.58], [9.607, 2.445, 18.239], [8.313, 3.189, 9.853], [10.023, 7.96, 11.647], [7.074, 5.351, 5.282], [8.817, 5.601, 8.853], [9.585, 3.854, 12.025], [9.993, 3.36, 6.044], [0.568, 5.234, 10.282], [2.309, 1.38, 11.233], [3.708, 4.437, 5.756], [0.5, 10.347, 9.781], [3.584, 1.677, 6.365], [1.714, 3.684, 12.175], [7.146, 3.866, 5.95], [3.632, 3.563, 10.486], [2.934, 8.569, 10.286], [8.387, 10.082, 9.681], [2.614, 8.057, 11.783], [5.812, 2.971, 5.72], [1.167, 5.212, 19.715], [1.196, 6.177, 23.27], [8.199, 6.177, 23.263], [4.699, 10.058, 21.792], [6.448, 2.223, 22.893], [8.198, 10.06, 21.794], [6.448, 3.693, 21.5], [9.951, 6.222, 21.307], [9.948, 2.222, 22.899], [3.035, 9.867, 17.691], [4.846, 8.895, 17.521], [6.688, 2.66, 18.084], [1.297, 8.805, 17.286], [6.45, 6.221, 21.307], [9.949, 3.694, 21.509], [4.432, 3.524, 17.877], [6.628, 8.003, 17.71], [4.722, 6.33, 13.87], [8.143, 9.214, 17.911], [8.199, 4.808, 21.79], [8.194, 3.37, 23.32], [9.878, 8.38, 17.554], [1.199, 4.81, 21.795], [6.611, 1.622, 16.207], [0.81, 0.402, 16.58], [9.966, 5.312, 17.608], [1.134, 5.154, 16.149], [2.996, 0.768, 19.24], [7.073, 4.811, 14.137], [4.574, 2.196, 19.501], [2.945, 0.974, 21.31], [2.947, 8.946, 21.509], [8.384, 4.083, 17.892], [1.168, 0.03, 19.622], [5.959, 1.378, 14.36], [1.196, 10.06, 21.796], [6.45, 0.97, 21.31], [6.468, 6.497, 19.163], [2.945, 6.224, 21.312], [5.271, 3.963, 15.959], [4.698, 4.809, 21.791], [4.519, 7.496, 18.989], [4.7, 6.175, 23.265], [7.464, 7.207, 15.171], [9.948, 8.945, 21.504], [4.699, 3.368, 23.318], [4.782, -0.349, 19.622], [6.449, 8.942, 21.503], [6.225, 1.103, 19.306], [8.184, 0.003, 19.506], [8.097, 4.92, 19.67], [1.198, 0.928, 23.27], [10.196, 5.53, 14.931], [10.17, 6.661, 19.2], [2.948, 2.222, 22.896], [4.476, 1.7, 16.69], [8.197, 8.619, 23.32], [1.195, 8.62, 23.321], [1.352, 7.785, 19.269], [2.922, 4.733, 17.508], [2.818, 6.194, 19.006], [2.947, 7.473, 22.897], [4.699, 8.617, 23.319], [1.199, 3.37, 23.323], [8.291, 7.576, 19.418], [8.199, 0.927, 23.269], [4.743, 4.983, 19.484], [4.698, 0.926, 23.264], [2.948, 3.695, 21.506], [9.948, 0.973, 21.313], [6.449, 7.471, 22.893], [9.947, 7.471, 22.893], [6.995, 2.985, 12.106], [2.457, 1.576, 16.179], [6.012, 5.835, 15.588], [5.889, 3.319, 13.575], [8.25, 2.956, 15.966], [3.485, 7.772, 14.791], [4.375, 0.248, 13.806], [1.778, 6.802, 17.158], [10.017, 1.03, 19.436], [9.861, 1.779, 16.348], [6.844, 5.422, 17.473], [8.411, 0.356, 16.46], [2.472, 2.27, 18.068], [4.527, 1.593, 12.157], [4.663, 9.428, 15.285], [4.551, 7.125, 16.378], [9.076, 9.244, 11.999], [2.436, 5.69, 14.544], [3.96, 3.907, 12.986], [0.959, 3.018, 15.866], [6.255, -0.004, 17.534], [8.589, 6.057, 14.022]]}, "run_times": ["melt and quench of 2 cells with the learned potential PET-MAD, 64 runs (166 atoms): 2,126 to 6,181 s each on 4 vCPUs (AMD EPYC, Intel Xeon).", "r²SCAN relaxation, 127 runs (166 atoms): 137 to 1,280 s each on 16 vCPUs (AMD EPYC, Intel Xeon).", "HSE06 single point, 4 runs (166 atoms): 487 to 764 s each on 16 vCPUs (AMD EPYC, Intel Xeon)."]}